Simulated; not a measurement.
{"formula": "Nb6MnGa2", "space_group": "P-62m", "property": "optical response and colour of a metal", "method": {"name": "r²SCAN", "program": "dft", "known_error": "In our tests on 21 metals, its reflectance near 633 nm missed the measured one by 4 percentage points in the median, but by 19 to 28 in copper, TiN and AuAl₂, and in an earlier test by 38 in VN."}, "notes": ["The spectrum is that of independent particles, without local fields or spin–orbit coupling. The free electrons' damping isn't calculated, but taken as 0.1 eV. The transitions between bands are smeared by 0.1 eV, and their lifetimes, which would smooth peaks and dips, are left out.", "A reflectance is a flat surface's at normal incidence, and the colour is that of its mirror reflection in daylight. They and ε are means over polarisations. The film is free-standing and has that mean ε, and the sunlight is AM1.5G. The sphere is far smaller than the wavelength, and a value for a range is a mean over photon energy.", "These are the figures of the magnetic order that is given, and can change much with that order. The plasma energy and colour can be far off if the moments are false.", "The lowest plasmon is taken as the first energy at which ε₁ rises through zero with an ε₂ under 2, or under 5 if that zero is sharp. The strongest peak of energy loss can lie far higher. Over 8 eV ε₁ often grazes zero, so the plasmon can be many eV wide, and another zero could have counted. Its energy hasn't been tested against measurement.", "The remaining notes are on the crystal's structure and ground state.", "r²SCAN can give a metal moments that are too large, or that the real one lacks, and can choose the wrong order."], "structure": {"cell": {"a": 7.235, "c": 3.327}, "sites": [["Nb", "3f", 0.4134, 0, 0], ["Nb", "3g", 0.7444, 0, 0.5], ["Mn", "1a", 0, 0, 0], ["Ga", "2d", "1/3", "2/3", 0.5]], "relaxed_in": "r²SCAN", "starting_structure": "a calculated one from the Alexandria database"}, "values": {"unscreened_plasma_energy_of_free_electrons_eV": 3.62, "least_unscreened_plasma_energy_over_polarisations_eV": 2.35, "polarisation_of_plasmon_and_onset": "along c", "lowest_plasmon_eV": 19.81, "interband_onset_eV": null, "reflectance_percent": {"450 nm": 55, "550 nm": 55, "633 nm": 57, "650 nm": 58}, "permittivity_at_633_nm": {"ε1": 0.25, "ε2": 25}, "interband_ε2": {"0.5 eV": 75, "0.75 eV": 66, "1 eV": 44, "1.25 eV": 33, "1.5 eV": 32, "2 eV": 24, "3 eV": 20, "5 eV": 12}, "colour_CIELAB": {"L*": 79, "a*": 2, "b*": 0, "C*": 2}, "sunlight_absorbed_by_an_opaque_piece_percent": 40, "daylight_through_a_10_nm_film_percent": 19, "width_of_hyperbolic_range_eV": 0.0, "absorption_of_a_small_sphere_in_water_um2_per_um3": {"400 to 700 nm": 11, "700 to 1350 nm": 4.0}, "mean_interband_ε2_from_800_to_2500_nm": 49}, "ground_state": {"method": "r²SCAN", "program": "dft", "energy_above_hull_meV_per_atom": 68, "magnetic_order": "ferromagnetic"}, "notes_on_the_results": {"notes": ["The free electrons' plasma energy is 3.62 eV (2.3 across c and 5.3 along c). The plasmon is given for light polarised along c, where the crystal conducts best. That polarisation's ε₁ first rises through zero at 2.26 eV, but with an ε₂ of 21 that is too damped to count as a plasmon. The lowest zero that is sharp, or has little loss, is the plasmon at 19.81 eV.", "For light polarised along c, the ε₂ of the transitions between bands is already over 1 at 0.3 eV, the lowest energy that is looked at, so no onset is given. A clear window, in which it stays under 1 just above the plasmon, is looked for only where the plasmon lies under 5 eV.", "At 633 nm, by axis, ε is 1.8 + 26i across c and −2.8 + 24i along c. Depending on the polarisation, it reflects 56% across c and 59% along c, a contrast of 2 points by the unrounded values.", "The absorption of a small sphere of it in water has no strong, clear peak between 0.5 and 5 eV, but rises to 44 μm² per μm³ by 5 eV. The sphere's plasmon needs ε₁ near −3.5 and a small ε₂.", "From 1.10 eV to 2.26 eV, ε₁ is negative for one polarisation and positive for another, and that is the widest of several such stretches. But to count as hyperbolic it has to be larger in size than ε₂ in both, and no such range is 0.05 eV wide. Within that stretch it comes nearest at 1.29 eV, where ε is 7.5 + 33i across c and −7.9 + 34i along c."]}, "run_times": {"this_property": ["r²SCAN single point with independent-particle optics (9 atoms, 735 k-points, 142 bands, k·p interpolation between the k-points, spin-polarised): 4.4 min on 4 vCPUs (AMD EPYC)."]}}